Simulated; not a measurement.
{"formula": "VRh2Zn", "space_group": "Fm-3m", "property": "Bader charges", "method": {"name": "r²SCAN, with Bader's analysis of the density", "program": "our DFT code", "known_error": "In our tests on over 100 crystals, our DFT code's and VASP's mean charges of an element differed by 0.01 e in the median, and by about 0.3 e at most, in perchlorates, where our DFT code's match a calculation with all the electrons."}, "notes": ["A Bader charge is not an oxidation state: in a salt it's usually smaller, and in an alloy it also counts how the atoms share the space.", "Our own script averages the atoms' charges, and gives any maximum of the density on a bond between two like atoms of a non-metal or metalloid to those atoms.", "Electrons between the atoms, as in an electride, count as an atom's unless the density has a maximum there.", "The remaining notes are on the crystal's structure and ground state.", "r²SCAN can give a metal moments that are too large, or that the real one lacks, and can choose the wrong order."], "caution": "The crystal's structure or ground state is in some doubt; see the notes after the results.", "values": {"mean_charges_e": {"V": 1.26, "Rh": -0.8, "Zn": 0.34}, "mean_basin_volumes_Å3": {"V": 9.4, "Rh": 16.8, "Zn": 10.7}}, "structure": {"cell": {"a": 5.988}, "sites": [["V", "4a", 0, 0, 0], ["Rh", "8c", 0.25, 0.25, 0.25], ["Zn", "4b", 0.5, 0.5, 0.5]], "relaxed_in": "r²SCAN", "starting_structure": "a calculated one from the Materials Project"}, "ground_state": {"method": "r²SCAN", "program": "our DFT code", "energy_above_hull_meV_per_atom": 20, "magnetic_order": "ferromagnetic", "kind_of_order_is_decided_in_this_method": false}, "notes_on_the_results": {"notes": ["The remaining notes are on the crystal's structure and ground state.", "The magnetic order is undecided, since no other order was obtained on this structure.", "A distortion to a lower symmetry strains the crystal by up to 0.9% and shifts atoms by up to 0.05 Å, which is averaged out in the structure that is given."]}, "run_times": {"this_property": ["Our DFT code, r²SCAN single point with Bader charges (16 atoms, 1,024 k-points, spin-polarised): 1.9 min on 16 vCPUs (AMD EPYC)."]}}